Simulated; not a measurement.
{"formula": "TiTaC2", "space_group": "P4/mmm", "property": "orbital make-up of the electronic states", "method": {"name": "r²SCAN, with Löwdin's projections of the states", "program": "our DFT code", "known_error": "In our tests on 61 crystals, our DFT code and VASP agreed within 0.05 eV on a centre and 1 point on a share nine times in ten, but another choice of orbitals often changes a share by 10 to 60% of itself, and typically moves a centre by 0.1 eV, or by 0.3 for an early metal's d and 0.7 for a metal's p."}, "notes": ["Our DFT code projects the states on free atoms' orbitals, made orthogonal by Löwdin's method, and our own script averages over energy, so counts and shares are approximate.", "A shell's centre is the mean energy of the middle 80% of its filled states, over all its element's atoms, and its marks are the means around their 10% and 90% points. Its count includes its share of the bonds, so a formally empty shell has one too.", "Energies are from the Fermi level, and states are counted down to −17 eV. A shell may have gaps between its marks, so its centre is a mean and needn't be a level. Weight in a distant band can pull a mark far out, and the centre too.", "Densities of states are of both spins, and are converged to about 5%, except beside narrow peaks and in dips. Those at the Fermi level are averaged over about 0.1 eV, so beside a steep edge they take in its tail.", "The rest of the states lies in shells that aren't named, such as most elements' outer s, or in no orbital, as between the atoms. Most metals' empty p shells aren't projected on, so their neighbours' counts and shares take in part of that weight.", "These states are calculated without spin–orbit coupling, which would split Ta 5d."], "values": {"filled_shells": {"Ti 3d": {"electrons_per_atom": 2.7, "centre_eV": -3.76, "lower_mark_eV": null, "upper_mark_eV": -1.1}, "Ta 5d": {"electrons_per_atom": 3.7, "centre_eV": null, "lower_mark_eV": null, "upper_mark_eV": -1.9}, "C 2p": {"electrons_per_atom": 3.4, "centre_eV": -4.23, "lower_mark_eV": -6.3, "upper_mark_eV": -1.9}}, "states_at_the_fermi_level_per_eV_per_atom": 0.29, "mean_states_per_eV_per_atom_in_ranges_from_the_fermi_level": {"−1.5 to 0 eV": 0.19, "−0.3 to 0 eV": 0.27, "0 to 0.3 eV": 0.29, "0 to 1.5 eV": 0.39}, "shares_at_the_fermi_level_percent": {"Ti 3d": 41, "Ta 5d": 31, "C 2p": 24, "the rest": 3}, "states_at_the_fermi_level_per_eV_per_atom_of_its_element": {"Ti 3d": 0.47, "Ta 5d": 0.35, "C 2p": 0.14}}, "structure": {"cell": {"a": 3.115, "c": 4.391}, "sites": [["Ti", "1a", 0, 0, 0], ["Ta", "1d", 0.5, 0.5, 0.5], ["C", "1b", 0, 0, 0.5], ["C", "1c", 0.5, 0.5, 0]], "relaxed_in": "r²SCAN", "starting_structure": "an ordered model of a disordered alloy, made by putting other elements into a structure from the Materials Project or the Crystallography Open Database and relaxing it with the learned potential PET-OMat"}, "ground_state": {"method": "r²SCAN", "program": "our DFT code", "energy_above_hull_meV_per_atom": 0, "magnetic_order": "none"}, "notes_on_the_results": {"notes": ["Part of Ta 5d lies far down, among the s bands, which pull its lower mark down to −11.2 eV, and can pull its centre too, which comes out at −5.10 eV, so neither is given as a value.", "Part of Ti 3d lies far down, among the s bands, which pull its lower mark down to −8.9 eV, so that isn't given as a value.", "Within 1.5 eV of the Fermi level the density of states, per eV and atom and averaged over about 0.1 eV, is highest (0.58) at the upper end of that range. Within 1.5 eV of the Fermi level it is lowest (0.12) at the lower end of that range."]}, "run_times": {"this_property": ["Our DFT code, r²SCAN single point with density of states (4 atoms, 968 k-points, 6,615-point k-mesh for the density of states): 7 s on 4 vCPUs (AMD EPYC)."]}}